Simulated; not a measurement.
{"formula": "Li4FeO(PO4)2", "space_group": "C2/m", "property": "Mössbauer parameters", "of": {"nucleus": "57Fe"}, "method": {"name": "r²SCAN", "program": "dft", "known_error": ""}, "notes": ["The parameters are for atoms at rest. Velocities are for the γ ray of 14.41 keV. They are calculated without the U, on the structure and in the magnetic order that r²SCAN+U gave. The splitting has the sign of eQVzz, for the excited level's tabulated quadrupole moment Q of +160 mb (Stone, IAEA, INDC(NDS)-0833, 2021).", "The isomer shift is against α-iron, at room temperature, from the density at the nucleus by a straight line that is fitted to the measured shifts of 37 sites. It puts iron(III) oxides about 0.1 mm/s too high, and high-spin iron(II) salts as much too low. A negative field opposes the moment. The field isn't given as a value for a crystal with a gap, or with O, S, F, Cl or Br, since in high-spin iron(III) salts the functional gives only about 55% of the measured one, and in high-spin iron(II) salts the orbital and dipolar parts, which are left out, can cancel most of it.", "The gradients are those of the magnetic state, whose order, uneven filling of the orbitals or slight distortion can give a site a gradient or an asymmetry that the structure's symmetry forbids.", "Where the asymmetry is near 1, the signs and Vzz's axis say little.", "The remaining notes are on the crystal's structure and ground state.", "r²SCAN+U can choose the wrong magnetic order, or give one to a crystal that really has none."], "caution": "The crystal's structure or ground state is in some doubt; see the notes after the results.", "structure": {"cell": {"a": 14.255, "b": 6.642, "c": 6.962, "beta": 91.53}, "sites": [["Li", "4e", 0.25, 0.25, 0], ["Li", "4h", 0, 0.2406, 0.5], ["Li", "4i", 0.1018, 0, 0.7294], ["Li", "4i", 0.3712, 0, 0.7994], ["Fe", "4f", 0.25, 0.25, 0.5], ["P", "4i", 0.1235, 0, 0.2036], ["P", "4i", 0.399, 0, 0.2546], ["O", "4i", 0.0342, 0, 0.3174], ["O", "4i", 0.1207, 0, 0.9875], ["O", "4i", 0.2361, 0, 0.5976], ["O", "4i", 0.343, 0, 0.0648], ["O", "4i", 0.4952, 0, 0.7468], ["O", "8j", 0.1272, 0.3085, 0.6254], ["O", "8j", 0.1823, 0.1931, 0.259]], "relaxed_in": "r²SCAN+U (U = 2.5 eV on Fe)", "starting_structure": "a calculated one from the Materials Project"}, "values": {"sites": {"Fe": {"isomer_shift_mm_per_s": 0.1, "quadrupole_splitting_mm_per_s": 0.49, "Vzz_1e21_V_per_m2": 2.65, "asymmetry": 0.87, "Vzz_axis": "at 18° to its shortest bond (to O)", "contact_hyperfine_field_T": null, "spin_moment_in_atomic_sphere_μB": 3.15}}}, "ground_state": {"method": "r²SCAN+U", "program": "dft", "energy_above_hull_meV_per_atom": 69, "magnetic_order": "ferromagnetic", "kind_of_order_is_decided_in_this_method": false}, "notes_on_the_results": {"notes": ["At Fe the calculation gives a contact hyperfine field of −20.3 T.", "By Löwdin's projections, Fe's d orbitals hold 5.82 electrons, and dxy + dx²−y² − (dxz + dyz)/2 − dz² is +0.22, with z along the axis of Vzz. These counts move charge from anions to cations, so they compare only between sites with like neighbours, and to about 0.03 electron. A positive imbalance makes Vzz more positive, but uneven p orbitals, which aren't counted, often outweigh it.", "The remaining notes are on the crystal's structure and ground state.", "The magnetic order is undecided, since the lowest states are too close to rank with confidence.", "The electrons with a U may settle in several states, and this is the lowest that a search found in this cell.", "The crystal comes out as a metal with its U, which suits insulators: a U favours moments, and an order of charges or orbitals that would open a gap can be missed."]}, "run_times": {"this_property": ["r²SCAN single point, 3 runs (32 atoms, spin-polarised): from 20 s (36 k-points) to 1.9 min (288 k-points) on 16 vCPUs (Intel Xeon), summing to 4.1 min.", "r²SCAN single point with electric field gradients, 2 runs (32 atoms, spin-polarised): 1.9 min (320 k-points) and 2.5 min (162 k-points) on 16 vCPUs (Intel Xeon).", "Together these used 2.2 vCPU-hours."]}}